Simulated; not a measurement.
{"formula": "Ti4CoAu", "space_group": "P4/mmm", "property": "relaxed structure and formation energy", "method": {"name": "r²SCAN", "program": "our DFT code", "known_error": "On magnetic metals in our tests, it missed measured formation enthalpies by 0.08 eV per atom and volumes by 2% on average. Its competing phases and elements may have used any of our builds. Put on one zero, their energies agreed within 0.13 meV per atom in nine of ten, but about one magnetic run in fifty ended in another state."}, "notes": ["A learned potential took the relaxation's first steps, and DFT finished it. No distortion of lower symmetry was looked for, except any that an order of spins or orbitals brings, so the crystal may be unstable against one.", "The values with spin–orbit coupling rest on a further run, with no atom moved and the spins started along c. All the others leave it out. In our tests on six compounds, our DFT code and VASP differed by 0.01 eV per atom on average in the coupling's effect on the formation energy.", "The hull is built from a list of measured and predicted phases of these elements, in the same method. Most of those were relaxed by a learned potential and then loosely by DFT, which in a few left the potential's cell as it was.", "In our tests the cohesive energies of 22 transition metals missed by 0.4 eV per atom on average, and a compound carries its elements' errors in proportion.", "The states at the Fermi level are averaged over about 0.1 eV.", "A label such as Ti1 counts that element's sites, in the structure's order.", "The formation energy is relative to ω-Ti (lower in r²SCAN than its usual form), ferromagnetic fcc Co (lower in r²SCAN than its usual form) and fcc Au.", "Our list of phases has no other structure of this formula, so none was compared.", "r²SCAN puts the magnetic metals Cr, Fe and Co too low in energy beside many of their compounds, so one that has been made can seem unstable, most of all where that element is among its competing phases. In our tests, the formation energies of CoSb, Co₂P, Zr₂Co, HfCo₂, FeGe, FeSi and Cr₃Si lay about 0.1 to 0.2 eV per atom above measured ones, but those of Pt's alloys with Cr or Fe (CrPt₃, FePt, FePt₃ and Fe₃Pt) lay about as far below.", "r²SCAN can give a metal moments that are too large, or that the real one lacks, and can choose the wrong order."], "caution": "Some of these results are doubtful; see the notes after them.", "structure": {"cell": {"a": 2.991, "c": 10.516}, "sites": [["Ti", "2g", 0, 0, 0.3179], ["Ti", "2h", 0.5, 0.5, 0.1424], ["Co", "1a", 0, 0, 0], ["Au", "1d", 0.5, 0.5, 0.5]], "relaxed_in": "r²SCAN", "before_relaxation": {"source": "a calculated one from the Open Quantum Materials Database", "space_group": "P4/mmm", "cell": {"a": 2.984, "c": 10.482}, "sites": [["Ti", "2g", 0, 0, 0.3149], ["Ti", "2h", 0.5, 0.5, 0.1417], ["Co", "1a", 0, 0, 0], ["Au", "1d", 0.5, 0.5, 0.5]]}}, "values": {"formation_energy_eV_per_atom": -0.321, "energy_above_hull_meV_per_atom": 73, "cohesive_energy_eV_per_atom": 4.8, "band_gap_eV": 0.0, "states_at_fermi_level_per_eV_per_atom": 0.54, "unenhanced_sommerfeld_coefficient_mJ_per_K2_per_mol_of_atoms": 1.27, "density_g_per_cm3": 7.9, "volume_Å3_per_atom": 15.68, "magnetic_order": "ferromagnetic", "kind_of_order_is_decided_in_this_method": false, "net_moment_μB_per_formula_unit": 0.49, "formation_energy_with_spin_orbit_eV_per_atom": -0.332, "band_gap_with_spin_orbit_eV": 0.0, "states_at_fermi_level_with_spin_orbit_per_eV_per_atom": 0.55, "dimensions_of_bonding": 3, "is_polar": false, "nearest_neighbours_Å": {"Ti–Co": 2.59, "Ti–Ti": 2.81, "Ti–Au": 2.85}, "neighbours": {"Ti1": "8 Ti (4 at 2.81 and 4 at 2.99 Å) and 4 Au at 2.85 Å", "Ti2": "4 Co at 2.59 Å and 9 Ti (4 at 2.81, 4 at 2.99 and 1 at 3.00 Å)", "Co": "8 Ti at 2.59 Å and 4 Co at 2.99 Å", "Au": "8 Ti at 2.85 Å and 4 Au at 2.99 Å [cuboctahedron]"}, "lowest_mixture_of_other_formulas": [{"formula": "Ti3Au", "space_group": "Pm-3n", "share_of_atoms": 0.667, "formation_energy_eV_per_atom": -0.387, "structure_is_from": "the Materials Project"}, {"formula": "TiCo", "space_group": "Pm-3m", "share_of_atoms": 0.333, "formation_energy_eV_per_atom": -0.408, "structure_is_from": "the Materials Project"}], "energy_above_that_mixture_meV_per_atom": 73}, "notes_on_the_results": {"notes": ["The magnetic order is undecided, since the lowest states are too close to rank with confidence."]}, "run_times": {"relaxation_and_ground_state": ["The learned potential PET-OMat, first guess at the structure, which DFT may not use (6 atoms): 7 s on 4 vCPUs (Intel Xeon).", "Our DFT code, r²SCAN single point, 14 runs: from 6 s (6 atoms, 324 k-points, light settings) to 27 s (12 atoms, 216 k-points, spin-polarised, light settings) on 4 vCPUs (AMD EPYC), summing to 3.4 min.", "Our DFT code, r²SCAN single point, 3 runs (spin-polarised): from 23 s (12 atoms, 576 k-points) to 36 s (24 atoms, 128 k-points, light settings) on 16 vCPUs (AMD EPYC), summing to 86 s.", "Our DFT code, r²SCAN relaxation, 3 runs (spin-polarised, 5 steps): from 10 s (6 atoms, 392 k-points) to 41 s (12 atoms, 576 k-points) on 16 vCPUs, summing to 65 s.", "Our DFT code, r²SCAN single point with band energies (6 atoms, 1,152 k-points, bands at 241 k-points, spin-polarised): 15 s on 16 vCPUs (AMD EPYC).", "Our DFT code, r²SCAN single point with density of states (6 atoms, 200 k-points, 1,600-point k-mesh for the density of states, spin-polarised): 17 s on 4 vCPUs (AMD EPYC).", "Our DFT code, r²SCAN+SOC single point with density of states (6 atoms, 200 k-points, 1,600-point k-mesh for the density of states): 16 s on 16 vCPUs (AMD EPYC).", "Together these used 64 vCPU-minutes."]}}